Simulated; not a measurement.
{"formula": "Sn6SiO8", "space_group": "F-43m", "property": "Seebeck coefficient against doping and temperature", "of": {"carriers": "electrons"}, "method": {"name": "Boltzmann equation at a constant relaxation time, on r²SCAN's bands with spin–orbit coupling", "program": "The DFT code and BoltzTraP2 26.3.1"}, "notes": ["BoltzTraP2 interpolated the bands from 95 k-points that symmetry leaves distinct, and misses further points near the edges by about 1 meV.", "Each mass is that of one parabolic band with as many electrons and the same conductivity or Seebeck coefficient.", "While one sign of carrier conducts, the coefficient depends on how the relaxation time changes with energy, and not on its length. The second set of values has scattering in proportion to the density of states, which in doped crystals missed measurements by more, nearly always falling short, and sometimes had the wrong sign.", "The highest power factor is sought among the dopings of 10¹⁷ to 10²¹ per cm³ that give the coefficient the carriers' own sign, and leave the Fermi level within 0.5 eV of the gap.", "Doping only moves the Fermi level in the static crystal's bands, which is crude at 10²¹ per cm³. Phonon drag and polarons are left out, and whether the crystal can be so doped or so heated isn't calculated.", "The remaining notes are on the crystal's structure and ground state.", "The gap in r²SCAN is typically 20 to 30% too narrow, by our tests."], "caution": "Some of these results are doubtful; see the notes after them.", "structure": {"cell": {"a": 10.358}, "sites": [["Sn", "24f", 0.2411, 0, 0], ["Si", "4c", 0.25, 0.25, 0.25], ["O", "16e", 0.1579, 0.1579, 0.1579], ["O", "16e", 0.8964, 0.8964, 0.8964]], "relaxed_in": "r²SCAN", "starting_structure": "a calculated one from the Open Quantum Materials Database"}, "values": {"net_doping_per_cm3": [1e+18, 1e+19, 1e+20, 1e+21], "seebeck_coefficient_microvolt_per_K": {"300 K": [-519, -323, -143, -38], "600 K": [-610, -412, -221, -69], "900 K": [-660, -462, -267, -91]}, "seebeck_coefficient_with_scattering_by_density_of_states_microvolt_per_K": {"300 K": [-468, -273, -103, -12], "600 K": [-556, -358, -170, -20], "900 K": [-604, -406, -212, -37]}, "conductivity_over_relaxation_time_1e18_per_ohm_m_s": {"300 K": [0.056, 0.56, 5.4, 44], "600 K": [0.052, 0.52, 5.1, 41], "900 K": [0.046, 0.46, 4.5, 35]}, "undoped_seebeck_coefficient_microvolt_per_K": {"900 K": -568}, "undoped_seebeck_coefficient_with_scattering_by_density_of_states_microvolt_per_K": {"900 K": -922}, "undoped_conductivity_over_relaxation_time_1e18_per_ohm_m_s": {"900 K": 0.00043}, "undoped_carriers_of_each_sign_per_cm3": {"900 K": 7200000000000000.0}, "fermi_level_above_the_conduction_band_bottom_eV": {"300 K": [-0.09, -0.03, 0.05, 0.26], "600 K": [-0.24, -0.12, 0.01, 0.24], "900 K": [-0.41, -0.23, -0.04, 0.22]}, "conductivity_mass_in_electron_masses": {"300 K": [0.5, 0.51, 0.52, 0.64], "600 K": [0.54, 0.54, 0.56, 0.69], "900 K": [0.61, 0.61, 0.63, 0.8]}, "seebeck_mass_in_electron_masses": {"300 K": [1.2, 1.2, 1.2, 1.3], "600 K": [1.2, 1.2, 1.2, 1.2], "900 K": [1.2, 1.2, 1.2, 1.1]}, "highest_power_factor_over_relaxation_time_1e10_W_per_m_K2_s": {"300 K": 11, "600 K": 28, "900 K": 41}, "doping_at_that_power_factor_per_cm3": {"300 K": 1e+20, "600 K": 3e+20, "900 K": 3e+20}, "seebeck_coefficient_at_that_power_factor_microvolt_per_K": {"300 K": -135, "600 K": -147, "900 K": -169}, "gap_of_these_bands_eV": 1.74}, "ground_state": {"method": "r²SCAN", "program": "dft", "energy_above_hull_meV_per_atom": 54, "magnetic_order": "none"}, "notes_on_the_results": {"notes": ["The bands have a gap of 1.74 eV, against a gap of 1.75 eV without spin–orbit coupling.", "Within 0.3 eV of their bottom, the conduction bands have minima at L (4 valleys). Valleys with a barrier of under 15 meV between them count as one.", "The undoped values hang on the gap, and the coefficient above all on the assumption that electrons and holes have the same relaxation time. At 900 K they hold only for a perfect crystal, since a real one's defects can outnumber so few carriers. At 900 K the coefficient can be tens of μV/K off, since the sums count no state over 18 kT from the Fermi level. At 300 and 600 K the gap is too wide for the sums to give them.", "The remaining notes are on the crystal's structure and ground state.", "Another structure of this formula, a measured one (COD 9010609) in space group P6_3mc, lies 9 meV per atom below the crystal."], "on_the_method": {"known_error": "In our only tests with gaps over 1 eV in r²SCAN, on three oxides and TiCoSb, whose gaps reach 2.2 eV, it fell short of all 14 measured coefficients, typically by a third."}}, "run_times": {"this_property": ["r²SCAN+SOC single point with band energies, 3 runs (15 atoms, 4×4×4 k-mesh): from 17 s (bands at 10 k-points) to 40 s (bands at 65 k-points) on 16 vCPUs (AMD EPYC), summing to 89 s.", "BoltzTraP2, band interpolation and Boltzmann transport (15 atoms, 10 bands, 95 irreducible k-points): 4 s on 4 vCPUs (AMD EPYC).", "BoltzTraP2, band interpolation and search for valleys (15 atoms, 10 bands, 95 irreducible k-points): 3 s on 4 vCPUs (AMD EPYC).", "Together these used 24 vCPU-minutes."]}}